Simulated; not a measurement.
{"series": "GaN with n Be on cation sites and n O on anion sites, in a cell of 48 formula units, stress-free", "what_changes": "the number n", "about": "These values are gathered from the members' own records, and the series may have further members that aren't given here. A pair of members is compared in the methods that have both. The methods disagree on it if two put it in opposite orders, each by more than any stated margin, and it's otherwise too close to tell if one is within that margin. Signs are counted likewise. A percentage is null where the mean size is within the margin. Agreement between methods doesn't show that they're right.", "quantities": [{"quantity": "the rock salt phase's energy over the wurtzite phase's, in meV per formula unit", "methods_and_checks": ["DFT, from structures that the learned potential PET-MAD proposed. Each semilocal functional has its own relaxations, and any other method is a single point on those of r²SCAN+rVV10. Rock salt's cations are always quasi-random. The nearest checks against measurements follow, for r²SCAN+rVV10. The dopant's share past which rock salt is lower than wurtzite, against where it first appears in films: 33% off on 4 values (mark 25%). This missed our marks. It's 49% against 35 to 40% in AlScN, 37% against 58% in ZnMgO, and 19% against 30% in AlCrN."], "members": [{"member": "n = 0 (Ga48N48)", "r²SCAN+rVV10": 891.3, "r²SCAN": 947.1, "PBEsol": 860.5, "LDA": 880.6, "HSE06": 955.1, "RPA@r²SCAN": 882.7}, {"member": "n = 1 (Ga47BeN47O)", "r²SCAN+rVV10": 877.5, "r²SCAN": 931.5, "PBEsol": 846.0, "LDA": 865.5, "HSE06": 939.7}, {"member": "n = 2 (Ga46Be2N46O2)", "r²SCAN+rVV10": 861.1, "r²SCAN": 913.0, "PBEsol": 829.4, "LDA": 848.3, "HSE06": 921.2}, {"member": "n = 4 (Ga44Be4N44O4)", "r²SCAN+rVV10": 833.0, "r²SCAN": 880.9, "PBEsol": 802.4, "LDA": 820.5, "HSE06": 888.0}], "agreement": {"margin": 2.0, "all methods": {"on_each_member's_sign": {"agree": 4, "disagree": 0}, "on_each_pair's_order": {"agree": 6, "disagree": 0}}, "r²SCAN against r²SCAN+rVV10": {"on_each_member's_sign": {"agree": 4, "disagree": 0}, "on_each_pair's_order": {"agree": 6, "disagree": 0}, "mean_difference": 52.4, "mean_absolute_difference_as_percent_of_the_mean_size": 6.1, "mean_absolute_difference_in_changes_between_members_as_percent_of_their_mean_size": 13.5}, "PBEsol against r²SCAN+rVV10": {"on_each_member's_sign": {"agree": 4, "disagree": 0}, "on_each_pair's_order": {"agree": 6, "disagree": 0}, "mean_difference": -31.2, "mean_absolute_difference_as_percent_of_the_mean_size": 3.6, "mean_absolute_difference_in_changes_between_members_as_percent_of_their_mean_size": 2.1}, "LDA against r²SCAN+rVV10": {"on_each_member's_sign": {"agree": 4, "disagree": 0}, "on_each_pair's_order": {"agree": 6, "disagree": 0}, "mean_difference": -12.0, "mean_absolute_difference_as_percent_of_the_mean_size": 1.4, "mean_absolute_difference_in_changes_between_members_as_percent_of_their_mean_size": 3.6}, "HSE06 against r²SCAN+rVV10": {"on_each_member's_sign": {"agree": 4, "disagree": 0}, "on_each_pair's_order": {"agree": 6, "disagree": 0}, "mean_difference": 60.3, "mean_absolute_difference_as_percent_of_the_mean_size": 7.0, "mean_absolute_difference_in_changes_between_members_as_percent_of_their_mean_size": 14.9}}}, {"quantity": "the wurtzite phase's gap, in eV", "methods_and_checks": ["DFT, from structures that the learned potential PET-MAD proposed. Each semilocal functional has its own relaxations, and any other method is a single point on those of r²SCAN+rVV10. The gap counts a defect's level. The nearest checks against measurements follow. The HSE06 gap, against AlScN, AlBN, AlYN and ZnMgO films: 12% off on 13 values (mark 10%); the changes are 39% off; 7 of 8 go the right way. This missed our marks."], "members": [{"member": "n = 0 (Ga48N48)", "r²SCAN+rVV10": 2.37, "r²SCAN": 2.36, "PBEsol": 1.89, "LDA": 2.13, "HSE06": 3.26, "G₀W₀@r²SCAN": 3.6}, {"member": "n = 1 (Ga47BeN47O)", "r²SCAN+rVV10": 2.39, "r²SCAN": 2.39, "PBEsol": 1.91, "LDA": 2.13, "HSE06": 3.29}, {"member": "n = 2 (Ga46Be2N46O2)", "r²SCAN+rVV10": 2.41, "r²SCAN": 2.42, "PBEsol": 1.92, "LDA": 2.14, "HSE06": 3.31}, {"member": "n = 4 (Ga44Be4N44O4)", "r²SCAN+rVV10": 2.48, "r²SCAN": 2.49, "PBEsol": 1.96, "LDA": 2.17, "HSE06": 3.37}], "agreement": {"margin": 0.03, "all methods": {"on_each_member's_sign": {"agree": 4, "disagree": 0}, "on_each_pair's_order": {"agree": 2, "disagree": 0, "too_close_to_tell": 4}}, "r²SCAN against r²SCAN+rVV10": {"on_each_member's_sign": {"agree": 4, "disagree": 0}, "on_each_pair's_order": {"agree": 4, "disagree": 0, "too_close_to_tell": 2}, "mean_difference": 0.0025, "mean_absolute_difference_as_percent_of_the_mean_size": 0.3, "mean_absolute_difference_in_changes_between_members_as_percent_of_their_mean_size": 20.0}, "PBEsol against r²SCAN+rVV10": {"on_each_member's_sign": {"agree": 4, "disagree": 0}, "on_each_pair's_order": {"agree": 3, "disagree": 0, "too_close_to_tell": 3}, "mean_difference": -0.493, "mean_absolute_difference_as_percent_of_the_mean_size": 20.4, "mean_absolute_difference_in_changes_between_members_as_percent_of_their_mean_size": 37.1}, "LDA against r²SCAN+rVV10": {"on_each_member's_sign": {"agree": 4, "disagree": 0}, "on_each_pair's_order": {"agree": 2, "disagree": 0, "too_close_to_tell": 4}, "mean_difference": -0.27, "mean_absolute_difference_as_percent_of_the_mean_size": 11.2, "mean_absolute_difference_in_changes_between_members_as_percent_of_their_mean_size": 62.9}, "HSE06 against r²SCAN+rVV10": {"on_each_member's_sign": {"agree": 4, "disagree": 0}, "on_each_pair's_order": {"agree": 4, "disagree": 0, "too_close_to_tell": 2}, "mean_difference": 0.895, "mean_absolute_difference_as_percent_of_the_mean_size": 37.1, "mean_absolute_difference_in_changes_between_members_as_percent_of_their_mean_size": 11.4}}}, {"quantity": "the barrier to uniform reversal by the layered hexagonal structure, in meV per formula unit", "methods_and_checks": ["DFT, from structures that the learned potential PET-MAD proposed. Each semilocal functional has its own relaxations, and any other method is a single point on those of r²SCAN+rVV10. A barrier is its top over the starting state, so it leaves out the larger climb from any lower structure on the way. Barriers have no measured values. The nearest checks against measurements follow, for r²SCAN+rVV10. The steepest slope of a uniform reversal's energy against its polarisation, in stress-free cells, against alloy films' coercive fields: 4.0 times as large on 9 values (mark 50%). This missed our marks. In clamped AlScN it's 6 times. Films switch by nuclei and moving walls. That slope's relative changes, against those of coercive fields: the changes are 39% off; 12 of 14 go the right way. This met our marks."], "members": [{"member": "n = 0 (Ga48N48)", "r²SCAN+rVV10": 490.2, "r²SCAN": 495.4, "PBEsol": 468.1, "LDA": 487.0, "HSE06": 489.7, "RPA@r²SCAN": 488.3}, {"member": "n = 1 (Ga47BeN47O)", "r²SCAN+rVV10": 477.4, "r²SCAN": 482.1, "PBEsol": 455.2, "LDA": 473.6, "HSE06": 477.4}, {"member": "n = 2 (Ga46Be2N46O2)", "r²SCAN+rVV10": 465.4, "r²SCAN": 469.6, "PBEsol": 443.5, "LDA": 461.5, "HSE06": 465.6}, {"member": "n = 4 (Ga44Be4N44O4)", "r²SCAN+rVV10": 436.9, "r²SCAN": 440.4, "PBEsol": 416.5, "LDA": 433.6, "HSE06": 436.9}], "agreement": {"margin": 2.0, "all methods": {"on_each_member's_sign": {"agree": 4, "disagree": 0}, "on_each_pair's_order": {"agree": 6, "disagree": 0}}, "r²SCAN against r²SCAN+rVV10": {"on_each_member's_sign": {"agree": 4, "disagree": 0}, "on_each_pair's_order": {"agree": 6, "disagree": 0}, "mean_difference": 4.4, "mean_absolute_difference_as_percent_of_the_mean_size": 0.9, "mean_absolute_difference_in_changes_between_members_as_percent_of_their_mean_size": 3.3}, "PBEsol against r²SCAN+rVV10": {"on_each_member's_sign": {"agree": 4, "disagree": 0}, "on_each_pair's_order": {"agree": 6, "disagree": 0}, "mean_difference": -21.6, "mean_absolute_difference_as_percent_of_the_mean_size": 4.6, "mean_absolute_difference_in_changes_between_members_as_percent_of_their_mean_size": 3.3}, "LDA against r²SCAN+rVV10": {"on_each_member's_sign": {"agree": 4, "disagree": 0}, "on_each_pair's_order": {"agree": 6, "disagree": 0}, "mean_difference": -3.55, "mean_absolute_difference_as_percent_of_the_mean_size": 0.8, "mean_absolute_difference_in_changes_between_members_as_percent_of_their_mean_size": 1.5}, "HSE06 against r²SCAN+rVV10": {"on_each_member's_sign": {"agree": 4, "disagree": 0}, "on_each_pair's_order": {"agree": 6, "disagree": 0}, "mean_difference": -0.075, "mean_absolute_difference_as_percent_of_the_mean_size": 0.0, "mean_absolute_difference_in_changes_between_members_as_percent_of_their_mean_size": 1.2}}}, {"quantity": "the barrier on the lowest free path found, in meV per formula unit", "methods_and_checks": ["DFT, from structures that the learned potential PET-MAD proposed. Each semilocal functional has its own relaxations, and any other method is a single point on those of r²SCAN+rVV10. A barrier is its top over the starting state, so it leaves out the larger climb from any lower structure on the way. On a free path the rows of atoms needn't reverse in step, so its barrier depends on the cell's size. The main method is r²SCAN+rVV10. The other methods have only the saddle that is highest in the main one. Barriers have no measured values. The nearest checks against measurements follow, for r²SCAN+rVV10. The steepest slope of a uniform reversal's energy against its polarisation, in stress-free cells, against alloy films' coercive fields: 4.0 times as large on 9 values (mark 50%). This missed our marks. In clamped AlScN it's 6 times. Films switch by nuclei and moving walls. That slope's relative changes, against those of coercive fields: the changes are 39% off; 12 of 14 go the right way. This met our marks."], "members": [{"member": "n = 0 (Ga48N48)", "r²SCAN+rVV10": 126.2, "r²SCAN": 120.0, "PBEsol": 118.5, "LDA": 126.6, "HSE06": 116.4}, {"member": "n = 1 (Ga47BeN47O)", "r²SCAN+rVV10": 119.3, "r²SCAN": 113.4, "PBEsol": 111.6, "LDA": 119.4, "HSE06": 110.1}, {"member": "n = 2 (Ga46Be2N46O2)", "r²SCAN+rVV10": 116.0, "r²SCAN": 110.3, "PBEsol": 108.2, "LDA": 115.8, "HSE06": 107.2}, {"member": "n = 4 (Ga44Be4N44O4)", "r²SCAN+rVV10": 114.7, "r²SCAN": 109.3, "PBEsol": 107.2, "LDA": 114.4, "HSE06": 106.1}], "agreement": {"margin": 2.0, "all methods": {"on_each_member's_sign": {"agree": 4, "disagree": 0}, "on_each_pair's_order": {"agree": 5, "disagree": 0, "too_close_to_tell": 1}}, "r²SCAN against r²SCAN+rVV10": {"on_each_member's_sign": {"agree": 4, "disagree": 0}, "on_each_pair's_order": {"agree": 5, "disagree": 0, "too_close_to_tell": 1}, "mean_difference": -5.8, "mean_absolute_difference_as_percent_of_the_mean_size": 4.9, "mean_absolute_difference_in_changes_between_members_as_percent_of_their_mean_size": 6.9}, "PBEsol against r²SCAN+rVV10": {"on_each_member's_sign": {"agree": 4, "disagree": 0}, "on_each_pair's_order": {"agree": 5, "disagree": 0, "too_close_to_tell": 1}, "mean_difference": -7.68, "mean_absolute_difference_as_percent_of_the_mean_size": 6.4, "mean_absolute_difference_in_changes_between_members_as_percent_of_their_mean_size": 2.4}, "LDA against r²SCAN+rVV10": {"on_each_member's_sign": {"agree": 4, "disagree": 0}, "on_each_pair's_order": {"agree": 5, "disagree": 0, "too_close_to_tell": 1}, "mean_difference": 0.0, "mean_absolute_difference_as_percent_of_the_mean_size": 0.2, "mean_absolute_difference_in_changes_between_members_as_percent_of_their_mean_size": 6.3}, "HSE06 against r²SCAN+rVV10": {"on_each_member's_sign": {"agree": 4, "disagree": 0}, "on_each_pair's_order": {"agree": 5, "disagree": 0, "too_close_to_tell": 1}, "mean_difference": -9.1, "mean_absolute_difference_as_percent_of_the_mean_size": 7.6, "mean_absolute_difference_in_changes_between_members_as_percent_of_their_mean_size": 10.6}}}, {"quantity": "the polarisation that reverses by the layered hexagonal structure, in μC/cm²", "methods_and_checks": ["DFT, from structures that the learned potential PET-MAD proposed. Each semilocal functional has its own relaxations, and any other method is a single point on those of r²SCAN+rVV10. The nearest checks against measurements follow, for r²SCAN+rVV10. The polarisation, against the remanent one of AlScN, AlBN, AlYN, AlGdN, GaScN and ZnMgO films: 7% off on 15 values (mark 10%); the changes are 37% off; 6 of 6 go the right way. This met our marks."], "members": [{"member": "n = 0 (Ga48N48)", "r²SCAN+rVV10": 134.2, "r²SCAN": 133.5, "PBEsol": 133.7, "LDA": 136.6}, {"member": "n = 1 (Ga47BeN47O)", "r²SCAN+rVV10": 133.8, "r²SCAN": 133.1, "PBEsol": 133.4, "LDA": 136.2}, {"member": "n = 2 (Ga46Be2N46O2)", "r²SCAN+rVV10": 133.4, "r²SCAN": 132.8, "PBEsol": 132.9, "LDA": 135.7}, {"member": "n = 4 (Ga44Be4N44O4)", "r²SCAN+rVV10": 133.0, "r²SCAN": 132.6, "PBEsol": 132.4, "LDA": 135.1}], "agreement": {"margin": 0.3, "all methods": {"on_each_member's_sign": {"agree": 4, "disagree": 0}, "on_each_pair's_order": {"agree": 3, "disagree": 0, "too_close_to_tell": 3}}, "r²SCAN against r²SCAN+rVV10": {"on_each_member's_sign": {"agree": 4, "disagree": 0}, "on_each_pair's_order": {"agree": 4, "disagree": 0, "too_close_to_tell": 2}, "mean_difference": -0.6, "mean_absolute_difference_as_percent_of_the_mean_size": 0.4, "mean_absolute_difference_in_changes_between_members_as_percent_of_their_mean_size": 25.0}, "PBEsol against r²SCAN+rVV10": {"on_each_member's_sign": {"agree": 4, "disagree": 0}, "on_each_pair's_order": {"agree": 5, "disagree": 0, "too_close_to_tell": 1}, "mean_difference": -0.5, "mean_absolute_difference_as_percent_of_the_mean_size": 0.4, "mean_absolute_difference_in_changes_between_members_as_percent_of_their_mean_size": 15.0}, "LDA against r²SCAN+rVV10": {"on_each_member's_sign": {"agree": 4, "disagree": 0}, "on_each_pair's_order": {"agree": 6, "disagree": 0}, "mean_difference": 2.3, "mean_absolute_difference_as_percent_of_the_mean_size": 1.7, "mean_absolute_difference_in_changes_between_members_as_percent_of_their_mean_size": 25.0}}}]}